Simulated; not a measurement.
{"formula": "C6H4KNO3", "space_group": "P2_1/c", "property": "orbital make-up of the electronic states", "method": {"name": "r²SCAN+rVV10, with Löwdin's projections of the states", "program": "our DFT code", "known_error": "In our tests on 61 crystals, our DFT code and VASP agreed within 0.05 eV on a centre and 1 point on a share nine times in ten, but another choice of orbitals often changes a share by 10 to 60% of itself, and typically moves a centre by 0.1 eV, or by 0.3 for an early metal's d and 0.7 for a metal's p."}, "notes": ["Our DFT code projects the states on free atoms' orbitals, made orthogonal by Löwdin's method, and our own script averages over energy, so counts and shares are approximate.", "A shell's centre is the mean energy of the middle 80% of its filled states, over all its element's atoms, and its marks are the means around their 10% and 90% points. Its count includes its share of the bonds, so a formally empty shell has one too.", "What a shell has below the lowest energy that is counted, as in the 2s bands of N, O and F, is left out, so its count can be short.", "Energies are from the valence-band top, and states are counted down to −12 eV, or −17 for K 3p. A shell may have gaps between its marks, so its centre is a mean and needn't be a level. Weight in a distant band can pull a mark far out, and the centre too.", "The shares of the highest filled and the lowest empty state are means over any states that are degenerate with them. Those within 0.3 eV can differ, since a flatter band nearby can outweigh that state.", "The rest of the states lies in shells that aren't named, such as most elements' outer s, or in no orbital, as between the atoms. Most metals' empty p shells aren't projected on, so their neighbours' counts and shares take in part of that weight.", "The remaining notes are on the crystal's structure and ground state.", "The gap in r²SCAN+rVV10 is typically 20 to 30% too narrow, by our tests."], "values": {"filled_shells": {"K 3p": {"electrons_per_atom": 6.0, "centre_eV": -12.2, "lower_mark_eV": -12.5, "upper_mark_eV": -11.9}, "C 2p": {"electrons_per_atom": 2.7, "centre_eV": -4.84, "lower_mark_eV": -9.3, "upper_mark_eV": -0.8}, "O 2p": {"electrons_per_atom": 4.5, "centre_eV": -3.52, "lower_mark_eV": -8.3, "upper_mark_eV": -0.6}, "N 2p": {"electrons_per_atom": 1.9, "centre_eV": -8.14, "lower_mark_eV": -8.8, "upper_mark_eV": -6.4}, "H 1s": {"electrons_per_atom": 0.7, "centre_eV": -5.85, "lower_mark_eV": -9.7, "upper_mark_eV": -3.6}}, "shares_within_0.3_eV_of_the_valence_band_top_percent": {"C 2p": 64, "O 2p": 33, "N 2p": 2, "the rest": 2}, "shares_within_0.3_eV_of_the_conduction_band_bottom_percent": {"O 2p": 41, "C 2p": 30, "N 2p": 26, "the rest": 4}, "shares_of_the_highest_filled_state_percent": {"C 2p": 65, "O 2p": 32, "N 2p": 1, "the rest": 2}, "shares_of_the_lowest_empty_state_percent": {"O 2p": 39, "C 2p": 29, "N 2p": 26, "the rest": 5}}, "structure": {"cell": {"a": 3.586, "b": 23.703, "c": 8.037, "beta": 110.19}, "sites": [["K", "4e", 0.1628, 0.0257, 0.2072], ["C", "4e", 0.0826, 0.7121, 0.7157], ["C", "4e", 0.1115, 0.6729, 0.8447], ["C", "4e", 0.0842, 0.1205, 0.6986], ["C", "4e", 0.1382, 0.1989, 0.9619], ["C", "4e", 0.3042, 0.1046, 0.8808], ["C", "4e", 0.3211, 0.1478, 0.008], ["O", "4e", 0.1675, 0.5961, 0.0963], ["O", "4e", 0.2827, 0.0424, 0.5811], ["O", "4e", 0.4631, 0.0567, 0.9311], ["N", "4e", 0.0649, 0.0847, 0.5569], ["H", "4e", 0.2263, 0.7528, 0.7496], ["H", "4e", 0.1614, 0.23, 0.0639], ["H", "4e", 0.2768, 0.6816, 0.9829], ["H", "4e", 0.4932, 0.1384, 0.1451]], "relaxed_in": "r²SCAN+rVV10", "starting_structure": "a measured one from the Crystallography Open Database"}, "ground_state": {"method": "r²SCAN+rVV10", "program": "our DFT code", "energy_above_hull_meV_per_atom": 417, "magnetic_order": "none"}, "notes_on_the_results": {"notes": ["The highest energy at which K 3p holds most of the states is −11.91 eV, and the next band begins 1.45 eV above that."]}, "run_times": {"this_property": ["Our DFT code, r²SCAN+rVV10 single point with density of states (60 atoms, 84 k-points, 384-point k-mesh for the density of states): 2.5 min on 16 vCPUs (AMD EPYC)."]}}